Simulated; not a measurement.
{"formula": "Cu2FeTi3S8", "space_group": "R-3m", "property": "Bader charges", "method": {"name": "r²SCAN, with Bader's analysis of the density", "program": "our DFT code", "known_error": "In our tests on over 100 crystals, our DFT code's and VASP's mean charges of an element differed by 0.01 e in the median, and by about 0.3 e at most, in perchlorates, where our DFT code's match a calculation with all the electrons."}, "notes": ["A Bader charge is not an oxidation state: in a salt it's usually smaller, and in an alloy it also counts how the atoms share the space.", "Our own script averages the atoms' charges, and gives any maximum of the density on a bond between two like atoms of a non-metal or metalloid to those atoms.", "Electrons between the atoms, as in an electride, count as an atom's unless the density has a maximum there.", "The remaining notes are on the crystal's structure and ground state.", "Without a U, r²SCAN can turn an insulating sulfide or selenide with moments into a metal, as r²SCAN did GaV₄S₈ in our tests, though most such metals had no gap in HSE06 either.", "r²SCAN can give a metal moments that are too large, or that the real one lacks, and can choose the wrong order."], "caution": "The crystal's structure or ground state is in some doubt; see the notes after the results.", "values": {"mean_charges_e": {"Cu": 0.62, "Fe": 1.25, "Ti": 1.83, "S": -1.0}, "mean_basin_volumes_Å3": {"Cu": 13.3, "Fe": 10.1, "Ti": 9.0, "S": 23.1}}, "structure": {"cell": {"a": 7.035, "c": 17.372}, "sites": [["Cu", "6c", 0, 0, 0.3765], ["Fe", "3a", 0, 0, 0], ["Ti", "9d", 0.5, 0, 0.5], ["S", "6c", 0, 0, 0.2462], ["S", "18h", 0.1596, 0.8404, 0.0861]], "relaxed_in": "r²SCAN", "starting_structure": "a calculated one from the Materials Project"}, "ground_state": {"method": "r²SCAN", "program": "our DFT code", "energy_above_hull_meV_per_atom": 16, "magnetic_order": "antiferromagnetic"}, "notes_on_the_results": {"notes": ["The remaining notes are on the crystal's structure and ground state.", "In its magnetic order, a distortion strains the crystal by up to 0.3% and shifts atoms by up to 0.01 Å, which is averaged out in the structure that is given."]}, "run_times": {"this_property": ["Our DFT code, r²SCAN single point with Bader charges (28 atoms, 216 k-points, spin-polarised): 4.4 min on 16 vCPUs (AMD EPYC)."]}}